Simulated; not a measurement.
{"formula": "Rh2Pd2Pt", "space_group": "Cmcm", "property": "orbital make-up of the electronic states", "method": {"name": "r²SCAN, with Löwdin's projections of the states", "program": "our DFT code", "known_error": "In our tests on 61 crystals, our DFT code and VASP agreed within 0.05 eV on a centre and 1 point on a share nine times in ten, but another choice of orbitals often changes a share by 10 to 60% of itself, and typically moves a centre by 0.1 eV, or by 0.3 for an early metal's d and 0.7 for a metal's p."}, "notes": ["Our DFT code projects the states on free atoms' orbitals, made orthogonal by Löwdin's method, and our own script averages over energy, so counts and shares are approximate.", "A shell's centre is the mean energy of the middle 80% of its filled states, over all its element's atoms, and its marks are the means around their 10% and 90% points. Its count includes its share of the bonds, so a formally empty shell has one too.", "Energies are from the Fermi level, and states are counted down to −12 eV. A shell may have gaps between its marks, so its centre is a mean and needn't be a level. Weight in a distant band can pull a mark far out, and the centre too.", "Densities of states are of both spins, and are converged to about 5%, except beside narrow peaks and in dips. Those at the Fermi level are averaged over about 0.1 eV, so beside a steep edge they take in its tail.", "The rest of the states lies in shells that aren't named, such as most elements' outer s, or in no orbital, as between the atoms. Most metals' empty p shells aren't projected on, so their neighbours' counts and shares take in part of that weight.", "These states are calculated without spin–orbit coupling, which would split Pt 5d."], "values": {"filled_shells": {"Rh 4d": {"electrons_per_atom": 8.1, "centre_eV": -2.98, "lower_mark_eV": -5.7, "upper_mark_eV": -0.6}, "Pd 4d": {"electrons_per_atom": 9.2, "centre_eV": -2.74, "lower_mark_eV": -4.9, "upper_mark_eV": -0.6}, "Pt 5d": {"electrons_per_atom": 8.8, "centre_eV": -3.69, "lower_mark_eV": -5.7, "upper_mark_eV": -0.9}}, "states_at_the_fermi_level_per_eV_per_atom": 1.5, "mean_states_per_eV_per_atom_in_ranges_from_the_fermi_level": {"−1.5 to 0 eV": 1.43, "−0.3 to 0 eV": 1.42, "0 to 0.3 eV": 1.6, "0 to 1.5 eV": 0.74}, "shares_at_the_fermi_level_percent": {"Rh 4d": 47, "Pd 4d": 34, "Pt 5d": 15, "the rest": 4}, "states_at_the_fermi_level_per_eV_per_atom_of_its_element": {"Rh 4d": 1.76, "Pd 4d": 1.26, "Pt 5d": 1.11}}, "structure": {"cell": {"a": 3.864, "b": 19.467, "c": 3.858}, "sites": [["Rh", "4c", 0, 0.1548, 0.25], ["Rh", "4c", 0, 0.7502, 0.25], ["Pd", "4c", 0, 0.5517, 0.25], ["Pd", "4c", 0, 0.9479, 0.25], ["Pt", "4c", 0, 0.3465, 0.25]], "relaxed_in": "r²SCAN", "starting_structure": "a calculated one from the Alexandria database"}, "ground_state": {"method": "r²SCAN", "program": "our DFT code", "energy_above_hull_meV_per_atom": 17, "magnetic_order": "none"}, "notes_on_the_results": {"notes": ["Within 1.5 eV of the Fermi level the density of states, per eV and atom and averaged over about 0.1 eV, is highest (1.67) at +0.10 eV. Within 1.5 eV of the Fermi level it is lowest (0.23) at the upper end of that range."]}, "run_times": {"this_property": ["Our DFT code, r²SCAN single point with density of states (10 atoms, 9×9×9 k-mesh, 17×17×17 k-mesh for the density of states): 65 s on 16 vCPUs (AMD EPYC)."]}}